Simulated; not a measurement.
{"material": "W(110) on YAlO₃(001) (orthorhombic perovskite structure)", "family": "metal films on oxides and halides", "design": {"metal": "W(110)", "substrate": "YAlO3(001)"}, "interface": "W(110) on YAlO₃(001) (orthorhombic perovskite structure)", "metal_structure": "bcc", "model": "A clean film on a clean face, at 0 K. It is strained to a common cell with at least six of its atoms to a layer, and never to a smaller one or a multiple of that, even where the two lattices match, so it usually meets the face at many different sites. The work of adhesion is the work to part them, or twice the metal's surface energy if that is less. The contact angle follows from it by the Young–Dupré equation.", "method": "r²SCAN+rVV10 with PAW at 450 eV, in the DFT code. The learned potential PET-MAD searched for the face's reconstruction and the film's placing, and DFT relaxed the lowest that it found, with the ceramic's lower half held and the film's outer layers rigid. There is no dipole correction. Each material's crystal and surface energy, and an insulator's band edges, were calculated once beforehand, and aren't among this design's timed runs.", "check_against_measurements": {"summary": "The work of adhesion was compared with published wetting, mostly read at second hand (Harding 1970, Ogino 1973, Li 1992, Gladkikh 2015, and others). Nearly all is of liquid drops, whose works were divided by 0.78, the median ratio of the liquids' measured tensions to the calculated surface energies. On 46 pairs, changes were 0.73 J/m² off, against 0.84 for predicting none, but changes of substrate alone were no better than predicting none, and Fe, Co and Ni on silica came out about 1 J/m² too low. So the least change is supported only for a change of metal. A single contact angle, fitted to all pairs, does better, at 0.60. Pairs that reacted in the laboratory were left out, though some are allowed here, such as Ti on MgO. The angle was not scored, and the height and the barrier are unchecked. Three pairs that were found later, on Y₂O₃ and BaTiO₃, were missed by 0.4 to 0.6 J/m², and leave those figures nearly as they are. Only 16 of the listed crystals were compared, so the rest are unchecked, as are films of Sb, Bi and compounds.", "properties": {"work of adhesion": {"bar": "missed, with an error in a change of 0.73 J/m² where at most 0.45 was allowed, and 73% of signs right where 80% were needed", "least_change_taken_as_resolved": "0.8 J/m²"}}, "failed": {"a work of adhesion's change between two substrates": "an error in a change of 0.68 J/m², against a bar of 0.45 and 0.60 for predicting no change"}}, "work_of_adhesion_J_per_m2": 1.95, "work_to_part_J_per_m2": 1.95, "work_to_part_before_sides_relax_J_per_m2": 2.79, "work_to_part_by_PET_MAD_J_per_m2": 1.47, "given_back_as_sides_relax_J_per_m2": {"film": 0.2, "ceramic": 0.64}, "contact_angle_degrees": 120, "metal_surface_energy_J_per_m2": 3.91, "ceramic_surface_energy_mean_of_both_faces_J_per_m2": 2.05, "first_layer_above_highest_ceramic_atom_angstrom": 1.8, "first_layer_to_nearest_ceramic_atom": {"W–O": {"least_angstrom": 1.99, "mean_angstrom": 2.54, "film_atoms": 11, "film_atoms_near_the_least": 7, "near_means_within_angstrom": 0.35}, "W–Y": {"least_angstrom": 3.07, "mean_angstrom": 3.37, "film_atoms": 11, "film_atoms_near_the_least": 6, "near_means_within_angstrom": 0.35}, "W–Al": {"least_angstrom": 3.06, "mean_angstrom": 3.45, "film_atoms": 11, "film_atoms_near_the_least": 5, "near_means_within_angstrom": 0.35}}, "in_the_top_angstrom_of_a_cell_of_the_bare_face": "3 O, 2 Y and 2 Al", "area_angstrom2": 78.2, "film_principal_strains": [0.013, -0.007], "angle_as_laid_between_film_shortest_in_plane_bond_and_face_shortest_repeat_degrees": 29.0, "k_mesh": [5, 2, 1], "electron_barrier_with_HSE06_edges_eV": 3.2, "ceramic_HSE06_gap_on_its_mesh_eV": 7.38, "barrier_range_over_the_middle_atoms_eV": 0.67, "barrier_definition": "The bulk's HSE06 conduction edge, lined up on the electrostatic potential at the slab's middle atoms, less the slab's r²SCAN+rVV10 Fermi level. The range is the span of those atoms' line-ups. That span is between single sites of a thin, relaxed slab, and isn't the mean's error. In 173 test designs the innermost atoms alone moved the mean by at most about 0.25 eV.", "bulk_HSE06_and_r2SCAN_edges_seconds_on_16_CPUs": 37, "crystals": ["YAlO₃ is indexed in Pnma, with a = 5.310 Å, b = 7.362 Å, c = 5.168 Å, as DFT relaxed it. It started from the Materials Project's entry mp-3792, which PET-MAD relaxed first."], "structure_relaxed_by_PET_MAD": {"cell_angstrom": [[5.31, 0.0, 0.0], [0.0, 14.724, 0.0], [0.0, 0.0, 29.246]], "elements": ["O", "O", "O", "O", "O", "O", "Y", "Y", "Al", "Al", "Al", "Al", "Y", "Y", "O", "O", "O", "O", "O", "O", "O", "O", "O", "O", "O", "O", "Y", "Y", "Al", "Al", "Al", "Al", "Y", "Y", "O", "O", "O", "O", "O", "O", "O", "O", "O", "O", "O", "O", "Y", "Y", "Al", "Al", "Al", "Al", "Y", "Y", "O", "O", "O", "O", "O", "O", "O", "O", "O", "O", "O", "O", "Y", "Y", "Al", "Al", "Al", "Al", "Y", "Y", "O", "O", "O", "O", "O", "O", "W", "W", "W", "W", "W", "W", "W", "W", "W", "W", "W", "W", "W", "W", "W", "W", "W", "W", "W", "W", "W", "W", "W", "W", "W", "W", "W", "W", "W", "W", "W", "W", "W", "W", "W", "W", "W", "W", "W", "W", "W", "W", "W", "W"], "positions_angstrom": [[4.372, 0.128, 5.5], [4.372, 7.49, 5.5], [4.372, 3.552, 5.5], [4.372, 10.914, 5.5], [2.663, 5.521, 6.019], [2.663, 12.883, 6.019], [0.112, 1.84, 6.329], [0.112, 9.202, 6.329], [2.821, 14.673, 6.464], [2.821, 7.311, 6.464], [2.821, 3.731, 6.464], [2.821, 11.093, 6.464], [5.104, 5.521, 6.278], [5.104, 12.883, 6.278], [2.458, 1.84, 6.543], [2.458, 9.202, 6.543], [1.14, 3.955, 7.418], [1.14, 11.317, 7.418], [1.14, 7.088, 7.418], [1.14, 14.45, 7.418], [3.743, 7.078, 8.01], [3.743, 14.44, 8.01], [3.744, 3.965, 8.01], [3.744, 11.327, 8.01], [5.176, 1.84, 8.546], [5.176, 9.202, 8.546], [2.369, 5.521, 8.914], [2.369, 12.883, 8.914], [0.015, 14.723, 8.976], [0.015, 7.361, 8.976], [0.015, 3.682, 8.976], [0.015, 11.044, 8.976], [2.898, 1.84, 9.026], [2.898, 9.202, 9.026], [0.138, 5.521, 9.398], [0.138, 12.884, 9.398], [1.557, 3.358, 10.051], [1.557, 10.72, 10.051], [1.557, 0.323, 10.051], [1.557, 7.685, 10.051], [4.202, 0.331, 10.534], [4.242, 7.651, 10.56], [4.23, 3.391, 10.556], [4.224, 10.714, 10.546], [2.786, 5.525, 11.191], [2.786, 12.876, 11.196], [0.262, 1.833, 11.493], [0.279, 9.203, 11.516], [2.634, 14.734, 11.566], [2.667, 7.356, 11.588], [2.659, 3.688, 11.588], [2.653, 11.024, 11.578], [5.057, 5.53, 11.607], [5.038, 12.854, 11.652], [2.527, 1.876, 11.988], [2.548, 9.165, 11.971], [1.1, 4.026, 12.692], [1.089, 11.257, 12.598], [1.114, 7.019, 12.702], [1.015, 14.5, 12.504], [3.778, 7.062, 13.219], [3.647, 14.485, 13.181], [3.756, 4.012, 13.204], [3.695, 11.262, 13.189], [5.108, 1.859, 13.754], [5.19, 9.195, 13.781], [2.419, 5.526, 14.168], [2.372, 12.889, 14.217], [-0.04, 14.706, 14.044], [0.046, 7.379, 14.23], [0.002, 3.676, 14.189], [0.013, 11.058, 14.136], [2.809, 1.823, 14.212], [2.931, 9.22, 14.189], [0.126, 5.516, 14.738], [0.057, 12.879, 14.234], [1.549, 3.37, 15.25], [1.51, 10.832, 15.26], [1.476, 0.191, 15.001], [1.616, 7.709, 15.249], [6.759, 12.032, 17.114], [4.232, 10.687, 17.174], [7.049, 9.384, 17.004], [6.375, 14.679, 16.946], [3.957, 13.32, 17.114], [5.773, 17.414, 17.052], [3.558, 15.996, 17.193], [5.104, 20.138, 16.863], [8.114, 18.773, 16.986], [4.609, 22.785, 17.143], [7.57, 21.452, 17.042], [8.142, 11.362, 19.286], [5.736, 10.031, 19.282], [3.286, 8.673, 19.284], [7.7, 14.048, 19.286], [5.286, 12.727, 19.302], [7.199, 16.73, 19.252], [4.814, 15.4, 19.294], [6.691, 19.412, 19.227], [4.303, 18.106, 19.247], [6.194, 22.06, 19.26], [3.786, 20.724, 19.275], [6.707, 12.039, 21.51], [4.293, 10.701, 21.51], [7.19, 9.362, 21.51], [6.224, 14.716, 21.51], [3.81, 13.378, 21.51], [5.741, 17.394, 21.51], [3.327, 16.055, 21.51], [5.258, 20.071, 21.51], [8.155, 18.732, 21.51], [4.776, 22.748, 21.51], [7.672, 21.409, 21.51], [8.155, 11.37, 23.746], [5.741, 10.031, 23.746], [3.327, 8.693, 23.746], [7.672, 14.047, 23.746], [5.258, 12.709, 23.746], [7.19, 16.724, 23.746], [4.776, 15.386, 23.746], [6.707, 19.401, 23.746], [4.293, 18.063, 23.746], [6.224, 22.078, 23.746], [3.81, 20.74, 23.746]]}, "structure_relaxed_by_DFT": {"cell_angstrom": [[5.31, 0.0, 0.0], [0.0, 14.724, 0.0], [0.0, 0.0, 29.246]], "elements": ["O", "O", "O", "O", "O", "O", "Y", "Y", "Al", "Al", "Al", "Al", "Y", "Y", "O", "O", "O", "O", "O", "O", "O", "O", "O", "O", "O", "O", "Y", "Y", "Al", "Al", "Al", "Al", "Y", "Y", "O", "O", "O", "O", "O", "O", "O", "O", "O", "O", "O", "O", "Y", "Y", "Al", "Al", "Al", "Al", "Y", "Y", "O", "O", "O", "O", "O", "O", "O", "O", "O", "O", "O", "O", "Y", "Y", "Al", "Al", "Al", "Al", "Y", "Y", "O", "O", "O", "O", "O", "O", "W", "W", "W", "W", "W", "W", "W", "W", "W", "W", "W", "W", "W", "W", "W", "W", "W", "W", "W", "W", "W", "W", "W", "W", "W", "W", "W", "W", "W", "W", "W", "W", "W", "W", "W", "W", "W", "W", "W", "W", "W", "W", "W", "W"], "positions_angstrom": [[4.372, 0.128, 5.5], [4.372, 7.49, 5.5], [4.372, 3.552, 5.5], [4.372, 10.914, 5.5], [2.663, 5.521, 6.019], [2.663, 12.883, 6.019], [0.112, 1.84, 6.329], [0.112, 9.202, 6.329], [2.821, 14.673, 6.464], [2.821, 7.311, 6.464], [2.821, 3.731, 6.464], [2.821, 11.093, 6.464], [5.104, 5.521, 6.278], [5.104, 12.883, 6.278], [2.458, 1.84, 6.543], [2.458, 9.202, 6.543], [1.14, 3.955, 7.418], [1.14, 11.317, 7.418], [1.14, 7.088, 7.418], [1.14, 14.45, 7.418], [3.743, 7.078, 8.01], [3.743, 14.44, 8.01], [3.744, 3.965, 8.01], [3.744, 11.327, 8.01], [5.176, 1.84, 8.546], [5.176, 9.202, 8.546], [2.369, 5.521, 8.914], [2.369, 12.883, 8.914], [0.015, 14.723, 8.976], [0.015, 7.361, 8.976], [0.015, 3.682, 8.976], [0.015, 11.044, 8.976], [2.898, 1.84, 9.026], [2.898, 9.202, 9.026], [0.138, 5.521, 9.398], [0.138, 12.884, 9.398], [1.557, 3.358, 10.051], [1.557, 10.72, 10.051], [1.557, 0.323, 10.051], [1.557, 7.685, 10.051], [4.197, 0.34, 10.513], [4.238, 7.655, 10.54], [4.225, 3.388, 10.539], [4.222, 10.709, 10.527], [2.78, 5.523, 11.166], [2.781, 12.873, 11.168], [0.268, 1.835, 11.484], [0.279, 9.201, 11.525], [2.639, 14.729, 11.558], [2.668, 7.352, 11.587], [2.663, 3.687, 11.586], [2.652, 11.025, 11.575], [5.05, 5.542, 11.61], [5.038, 12.833, 11.669], [2.533, 1.873, 11.986], [2.557, 9.164, 11.961], [1.103, 4.023, 12.651], [1.091, 11.246, 12.593], [1.12, 7.021, 12.686], [1.015, 14.505, 12.476], [3.783, 7.048, 13.176], [3.652, 14.463, 13.147], [3.75, 4.014, 13.185], [3.707, 11.274, 13.151], [5.103, 1.86, 13.74], [5.195, 9.186, 13.767], [2.421, 5.531, 14.177], [2.402, 12.872, 14.23], [-0.021, 14.7, 13.984], [0.056, 7.364, 14.21], [0.032, 3.682, 14.112], [0.03, 11.05, 14.149], [2.818, 1.807, 14.218], [2.944, 9.223, 14.176], [0.129, 5.499, 14.69], [0.083, 12.881, 14.226], [1.535, 3.365, 15.222], [1.553, 10.821, 15.241], [1.457, 0.198, 14.986], [1.647, 7.691, 15.24], [6.74, 12.039, 17.102], [4.231, 10.7, 17.131], [7.071, 9.398, 17.001], [6.35, 14.689, 16.92], [3.94, 13.353, 17.083], [5.79, 17.406, 17.026], [3.531, 16.013, 17.195], [5.131, 20.143, 16.855], [8.128, 18.795, 16.984], [4.661, 22.794, 17.103], [7.58, 21.457, 17.048], [8.142, 11.374, 19.252], [5.735, 10.038, 19.257], [3.288, 8.688, 19.249], [7.704, 14.052, 19.247], [5.276, 12.732, 19.258], [7.201, 16.734, 19.22], [4.828, 15.401, 19.267], [6.7, 19.419, 19.195], [4.307, 18.109, 19.212], [6.204, 22.078, 19.232], [3.801, 20.735, 19.242], [6.71, 12.05, 21.474], [4.296, 10.711, 21.474], [7.193, 9.372, 21.474], [6.227, 14.727, 21.474], [3.813, 13.388, 21.474], [5.744, 17.404, 21.474], [3.33, 16.065, 21.474], [5.262, 20.081, 21.474], [8.158, 18.742, 21.474], [4.779, 22.758, 21.474], [7.676, 21.42, 21.474], [8.158, 11.38, 23.709], [5.744, 10.042, 23.709], [3.331, 8.703, 23.709], [7.676, 14.057, 23.709], [5.262, 12.719, 23.709], [7.193, 16.734, 23.709], [4.779, 15.396, 23.709], [6.71, 19.412, 23.709], [4.296, 18.073, 23.709], [6.227, 22.089, 23.709], [3.813, 20.75, 23.709]]}, "run_times": ["search of a film's placings with PET-MAD (124 atoms): 103 s on 16 vCPUs (AMD EPYC).", "r²SCAN+rVV10 relaxation of a slab, 5 runs (44 to 124 atoms): 36 to 447 s each on 16 vCPUs (AMD EPYC, Intel Xeon).", "r²SCAN+rVV10 levels of a slab (124 atoms): 75 s on 16 vCPUs (Intel Xeon)."]}